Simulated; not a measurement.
{"formula": "Sr3P6O6N8", "space_group": "P-3", "property": "point defect", "of": {"defect": "F on O's site"}, "method": {"name": "r²SCAN supercell at one k-point, searched from several starting structures in PBEsol, corrected for its size, and set against HSE06's band edges", "program": "VASP 6.6.1, with our DFT code for the band edges and the permittivity, and pydefect 0.10.1 for the correction"}, "notes": ["Charges from +1 to −3 were calculated, in a supercell of 69 atoms whose images lie 9.5 Å apart. There, at one mean-value k-point, away from Γ, VASP relaxed 18 defect structures with PBEsol, and then, with r²SCAN, the best at each charge that the defect held. A relaxation stops, often at its first step in the second functional, once it is predicted to gain under 4 meV more in the first or 8 meV in the second, and that gain is counted. One that runs out of steps may have up to 50 meV left. The size correction (after Kumagai and Oba) uses a static permittivity of 9.9 to 12.9 by axis.", "A charge more negative than −1 would be unusual for this defect, and isn't counted. Its last electrons may be trapped on the host's atoms beside it. Whether a charge more negative than −1 is stable isn't known, since that turns on an energy that this method can't give.", "The remaining notes are on the crystal's structure and ground state.", "The gap in r²SCAN is typically 20 to 30% too narrow, by our tests."], "caution": "Some of these results are doubtful; see the notes after them.", "values": {"host_band_gap_eV": 6.01, "stable_charges": [1, -1], "further_charges_may_be_stable": true, "transition_levels": [{"charges": "+1/-1", "above_valence_band_eV": 3.04, "below_conduction_band_eV": 2.97}], "formation_energy_with_fermi_level_at_valence_band_top_eV": {"+1": -0.3, "0": 3.11, "-1": 5.78}, "formation_energy_with_fermi_level_in_mid_gap_eV": 2.7, "growth_for_these_energies": {"chemical_potentials_from_elements_at_0_K_eV": {"F": -5.01, "O": -3.75}, "in_equilibrium_with": ["elemental P", "solid SrP₂N₄ from the Materials Project", "solid Sr₃(PO₄)₂ from the Materials Project", "solid Sr₅(PO₄)₃F from the Materials Project"]}, "capture_of_a_carrier": {"charge_before": 0, "captures": "electron", "zero_phonon_line_eV": 3.34, "relaxation_energy_eV": 1.77, "mean_phonon_energy_meV": 72, "huang_rhys_factor": 24.5, "classical_barrier_to_nonradiative_capture_eV": 0.35, "emission_peak_if_radiative_eV": 1.58, "emission_width_at_300_K_eV": 0.89}}, "structure": {"cell": {"a": 7.312, "c": 6.031}, "sites": [["Sr", "1a", 0, 0, 0], ["Sr", "2d", "1/3", "2/3", 0.1158], ["P", "6g", 0.176, 0.3982, 0.6104], ["O", "6g", 0.0739, 0.3641, 0.8387], ["N", "2d", "1/3", "2/3", 0.58], ["N", "6g", 0.0275, 0.3302, 0.3942]], "relaxed_in": "r²SCAN", "starting_structure": "a measured one from the Crystallography Open Database"}, "ground_state": {"method": "r²SCAN", "program": "our DFT code", "energy_above_hull_meV_per_atom": 0, "magnetic_order": "none"}, "notes_on_the_results": {"notes": ["Aligned by the mean electrostatic potential, HSE06's valence-band top lies 0.63 eV below r²SCAN's, and its conduction-band bottom 0.24 eV above r²SCAN's, whose gap is 5.14 eV with the supercell's settings. Unless it is said below, a deep level stays put while those edges move, so its depth changes by that edge's shift.", "The level (+1/−1) takes more than one electron at once (negative U), and there the charge 0 lies 0.37 eV higher.", "At a charge of +1, it has 1 P at 1.62 Å, where O had 1 P at 1.53 Å. At a charge of −1, it has 3 Sr at 2.35 to 2.50 Å, 1 N at 2.57 Å, 2 O at 2.59 Å and 1 P at 2.68 Å, where O had 1 P at 1.53 Å and 1 Sr at 2.62 Å, and lies 1.1 Å off the site. At a charge of −3, it has 3 Sr at 2.37 to 2.44 Å, 2 O at 2.55 Å, 1 N at 2.57 Å and 2 P at 2.72 to 2.84 Å, where O had 1 P at 1.53 Å and 1 Sr at 2.62 Å, and lies 1.1 Å off the site, and one P atom has moved 1.2 Å off its site.", "By these energies the crystal can't form from N₂ and O₂ at 1000 K and 1 bar (−1.03 eV for N and −1.10 eV for O), so the growth that needs the least of those gases is taken, whether or not it is the best.", "At a charge of 0 the defect can capture an electron from the conduction-band bottom, which frees 3.34 eV. The atoms then move, by 3.3 amu^½ Å in mass-weighted distance, and give 1.77 eV to phonons, so the emission peaks at 1.58 eV. Of that relaxation, 0.39 eV is the correction for the cell's size, mostly for the ions' polarisation beyond it. The motion and its forces are only those within the cell. By the forces that set off that motion, the phonons' mean energy is 72 meV, and so the Huang–Rhys factor is 24. That makes the band 0.84 eV wide at half its height in the cold, and 0.89 eV at 300 K. The two states' parabolas cross 0.35 eV up, which is the classical barrier to capture without light. Any error in HSE06's gap passes into these energies. This capture is at the level (0/−1), 2.67 eV above the valence-band top and 3.34 eV below the conduction-band bottom. That isn't among the levels above, since the state at a charge of 0 misses being stable by 0.37 eV where it comes nearest. In that state, with one unpaired electron and 46% of the atoms' spin on one P, it has 1 P at 2.36 Å, 3 Sr at 2.41 to 2.63 Å, 1 O at 2.76 Å and 1 N at 2.83 Å, where O had 1 P at 1.53 Å and 1 Sr at 2.62 Å, and lies 0.6 Å off the site. Stiff modes rule the phonons' mean energy, so the Huang–Rhys factor is a lower bound. The electron is taken from its band's edge, though by this method it first traps itself in this crystal, by 1.40 eV, which would lower the zero-phonon line by as much. In our tests in GaN, this method's emission peaks were 0.15 to 0.9 eV too low.", "These numbers aren't settled, and are only for information. With the Fermi level at the valence-band top, the formation energy came out at 10.25 eV at a charge of −2 and 14.08 eV at −3. Counted from the valence-band top, the runs put the level (−1/−3) at 4.15 eV.", "With the Fermi level less than 0.30 eV above the valence-band top, or less than 0.23 eV below the conduction-band bottom, its energy is below zero, so it would form until it had pushed the Fermi level back.", "Only the nearest neighbours are listed, so longer bonds may be left out. HSE06 often makes so wide a gap too narrow, by a few tenths of an eV or, in the widest, by over 2 eV, so levels may lie further from one edge or both than is given, and one just inside the true gap may be missed. The edges' error also passes into the formation energies of charged states, and of those with a shallow or localised carrier."], "on_the_method": {"known_error": "Twenty donors' levels were 0.15 eV from measured ones on average, but the seven deeper than 0.1 eV were 0.4 off and the worst 1.4; formation energies were 0.5 eV off for Schottky and Frenkel pairs, nearly all in halides, and a like calculation of neutral oxygen vacancies was 0.8 eV off."}}, "run_times": {"this_property": ["Our DFT code, r²SCAN single point (23 atoms, 4×4×4 k-mesh): 12 s on 4 vCPUs (AMD EPYC).", "Our DFT code, HSE06 single point with band energies (23 atoms, 3×3×3 k-mesh, bands at 2 k-points): 49 s on 16 vCPUs (AMD EPYC).", "Our DFT code, r²SCAN single point with band energies (23 atoms, 80 k-points, bands at 4 k-points): 10 s on 4 vCPUs (AMD EPYC).", "Our DFT code, r²SCAN DFPT Γ-point phonons, permittivity and Born charges with their ground state (23 atoms, 4×4×4 k-mesh, further k-points of its own for the field's response): 53 s on 16 vCPUs (AMD EPYC).", "pydefect, finite-size charge corrections, 21 runs: 2 to 4 s each on 4 vCPUs, summing to 59 s.", "Its runs, timed or not, include those on the perfect crystal, and any on an element, but not those behind its hull of competing phases."]}}